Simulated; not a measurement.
{"material": "amorphous SiO₂/largely crystalline HfO₂ with an oxide layer of 50% La and 50% Lu", "family": "dipole layers between amorphous silica and largely crystalline hafnia", "design": {"dopant": "La", "codopant": "Lu", "share": 50}, "added_cations_1e14_per_cm2": {"La": 3.63, "Lu": 3.63}, "method": "Learned potentials made this structure. NEP89 quenched the two films, and PET-MAD relaxed them, and then, with every mass set to 25 u, melted the middle of the stack at 5000 K, held it at 3200 K for 4.5 ps, cooled it to 1400 K in 9 ps and then to 100 K, and relaxed it. r²SCAN at 500 eV (PAW, Γ point, dipole correction) then relaxed it for up to 12 steps, towards 0.12 eV/Å. Atoms tagged 0 stayed where the potentials put them, and those tagged 2 moved as one body. The undoped stacks' and crystalline oxides' values were calculated beforehand in the DFT code, with the same PAW files. A threshold shift is the vacuum step of a blank, which is the same stack with a layer of HfO₂, less this stack's.", "check_against_measurements": "This method missed its check: for six elements, differences between mean shifts were 0.32 V off, where 0.25 was allowed and predicting no change gives 0.44. That supports a large change's direction, and not its size. The other quantities are unchecked. No measured shift was compared for Lu.", "limits": "There is no silicon channel, gate metal or fixed charge, and the layer was put at the interface by hand. The potentials have no explicit long-range electrostatics. PET-MAD's energies favour large dipoles more than r²SCAN's do, so it probably exaggerates differences between layers. The slab's free faces can set its gap. The melt's height is fixed by an assumed volume for each oxide, which the added thickness mostly repeats.", "note": "This is one small glass. Its step scatters from glass to glass by 0.6 to 1.2 V, depending on the layer, so only the mean of many is a prediction. A state's shares are as the DFT code divides it among the atoms, and another division would give other shares.", "zero_of_the_shifts": "The blank only adds HfO₂ to HfO₂, which should shift nothing, yet its vacuum step lies 0.26 ± 0.05 V from that of the stack with no layer, for an unknown cause. So the zero of these shifts is unsure by about that much, and those from the blank were mostly more negative than the measured ones.", "threshold_shift_of_all_cells_V": {"mean": -0.413, "standard_error": 0.068, "cells": 128, "mean_from_the_stack_with_no_layer": -0.148}, "r2SCAN": {"vacuum_step_hafnia_less_silica_eV": -1.291, "slab_gap_eV": 4.102, "highest_filled_state_shares": {"Si": 0.0, "O": 0.93, "Hf": 0.02, "La": 0.02, "Lu": 0.03}, "lowest_empty_state_shares": {"Si": 0.0, "O": 0.4, "Hf": 0.6, "La": 0.0, "Lu": 0.0}, "threshold_shift_V": 0.329, "largest_force_left_eV_per_angstrom": 0.426, "dopants": {"La": {"effective_coordination_number": 4.95, "oxygen_bond_angstrom": 2.417, "share_of_its_oxygens_on_Si": 0.45, "share_of_its_oxygens_on_Hf": 0.6}, "Lu": {"effective_coordination_number": 4.9, "oxygen_bond_angstrom": 2.208, "share_of_its_oxygens_on_Si": 0.48, "share_of_its_oxygens_on_Hf": 0.57}}, "Si_O_Si_bridges": 41, "oxygens_on_one_Si": 14, "O_O_bonds": 0}, "structure_from_the_learned_potentials": {"cell_angstrom": [10.5, 10.5, 29.0], "elements": "Si O Si O O Si Si O Si O O O O Si O Si O O O O Si O Si O O Si Si Si O O O O Si O O Si O O O Si O O O Si O Si O O O O O O O Si Si O O O O O O O Si Si Si O Si O O Si O O Hf Hf Hf Hf Hf O O O Hf Hf O Hf Hf O O O O O O Hf O O O O O O Hf Hf O Hf O O O O O O Hf O O O Hf O Hf O Hf Hf O O O O O Hf O Hf O O O O O Hf Hf O Hf Hf O O O O O O O O O O La La O Lu Lu O La O Lu La O O O O O Lu O O", "tags": "11110010100100000000010111100001010100101010001010110011000111111111001122212222211122112112121211111212111212122212112122121212122112212111212211111111111111111111", "positions_angstrom": [[7.849, 5.141, 8.626], [10.09, 4.381, 15.378], [0.476, 0.33, 14.145], [0.889, 10.301, 12.642], [0.617, 8.298, 5.575], [5.634, 7.336, 8.256], [3.217, 4.447, 14.922], [6.863, 6.361, 8.705], [10.237, 9.477, 11.83], [8.092, 10.269, 7.651], [0.619, 5.64, 5.711], [4.171, 10.213, 10.529], [3.835, 1.949, 5.085], [0.667, 4.243, 6.541], [4.625, 6.351, 7.43], [8.202, 0.136, 6.057], [4.425, 3.103, 7.326], [7.179, 9.641, 5.245], [0.771, 4.534, 8.139], [8.822, 2.155, 8.285], [4.677, 1.736, 8.165], [3.994, 5.776, 14.471], [8.435, 2.931, 6.919], [2.337, 8.687, 9.58], [8.488, 6.14, 11.646], [10.092, 6.399, 11.707], [3.235, 1.042, 10.569], [1.352, 7.004, 6.171], [7.817, 1.752, 5.934], [5.42, 7.312, 5.083], [9.778, 3.491, 6.219], [9.24, 5.932, 8.324], [3.579, 0.453, 5.728], [8.848, 10.186, 12.311], [2.006, 3.444, 6.108], [3.744, 8.647, 10.415], [9.753, 10.49, 5.576], [1.272, 7.04, 7.804], [5.431, 8.052, 14.76], [5.799, 8.831, 5.65], [3.289, 1.699, 12.026], [2.869, 7.014, 5.622], [1.843, 0.732, 9.777], [7.788, 0.97, 8.7], [6.238, 1.427, 8.489], [0.658, 9.84, 6.073], [7.73, 4.321, 10.023], [2.009, 0.063, 5.518], [0.396, 6.208, 10.29], [0.725, 9.852, 7.682], [7.783, 0.33, 10.157], [6.619, 1.039, 12.403], [3.978, 0.544, 7.306], [3.627, 3.347, 5.93], [0.55, 5.163, 14.3], [10.431, 9.559, 10.215], [5.976, 8.555, 7.243], [4.214, 4.76, 5.332], [7.401, 4.099, 7.442], [0.076, 5.281, 12.757], [10.297, 7.909, 12.224], [4.048, 2.106, 9.623], [7.522, 4.825, 11.577], [0.324, 5.994, 8.69], [7.338, 10.29, 11.629], [4.216, 3.186, 14.64], [1.213, 9.82, 9.245], [6.002, 5.32, 11.933], [4.566, 9.791, 5.167], [4.319, 6.324, 5.827], [6.593, 8.898, 11.832], [4.895, 7.87, 9.566], [6.914, 4.448, 22.385], [9.502, 2.695, 23.483], [4.251, 9.698, 23.476], [4.846, 6.752, 16.127], [9.504, 9.695, 23.481], [8.355, 0.949, 23.909], [5.505, 6.196, 21.9], [2.783, 6.197, 22.096], [1.668, 4.448, 22.387], [2.566, 4.565, 18.482], [3.998, 1.182, 16.968], [2.865, 0.752, 18.585], [9.501, 6.194, 23.483], [5.545, 4.451, 23.86], [1.468, 4.345, 20.224], [4.323, 1.044, 19.928], [0.295, 7.95, 23.849], [1.807, 4.065, 14.192], [5.653, 4.855, 16.648], [1.668, 7.948, 22.38], [5.961, 7.32, 17.766], [8.353, 4.448, 23.911], [1.231, 6.276, 18.244], [0.294, 4.444, 23.857], [7.729, 3.534, 12.532], [1.518, 0.881, 20.22], [2.642, 7.793, 18.609], [5.523, 2.757, 16.261], [3.91, 9.344, 18.914], [6.917, 7.943, 22.381], [4.142, 3.435, 18.785], [2.781, 2.7, 22.1], [6.87, 0.977, 20.228], [5.907, 1.112, 15.029], [3.838, 6.166, 19.066], [0.256, 2.69, 21.901], [5.63, 2.643, 19.775], [8.035, 6.194, 22.089], [6.511, 8.037, 20.238], [5.502, 2.706, 21.9], [6.918, 0.948, 22.382], [2.78, 9.699, 22.088], [0.09, 9.66, 19.695], [5.544, 0.95, 23.848], [8.228, 0.933, 18.235], [5.604, 9.872, 19.782], [8.355, 7.941, 23.909], [3.211, 7.834, 16.635], [8.03, 2.7, 22.095], [3.104, 7.952, 23.907], [9.32, 9.708, 17.9], [4.251, 2.7, 23.486], [1.47, 8.08, 20.266], [1.665, 0.948, 22.382], [9.498, 1.003, 19.78], [3.104, 0.946, 23.907], [10.132, 1.741, 14.176], [0.253, 9.699, 21.896], [5.545, 7.948, 23.852], [5.907, 6.211, 19.57], [0.232, 2.652, 19.748], [3.104, 4.451, 23.917], [4.253, 6.198, 23.485], [7.933, 8.071, 18.196], [5.504, 9.694, 21.893], [8.811, 7.114, 16.719], [6.784, 9.896, 18.135], [6.478, 4.402, 20.269], [0.26, 6.193, 21.902], [9.383, 2.07, 17.076], [0.295, 0.943, 23.855], [8.027, 9.695, 22.099], [2.754, 4.44, 16.487], [1.002, 6.572, 14.84], [0.299, 8.196, 16.166], [8.264, 4.625, 17.004], [3.706, 7.975, 11.864], [7.996, 1.926, 13.923], [0.652, 2.557, 15.958], [7.264, 3.231, 15.384], [5.152, 2.893, 12.425], [7.867, 6.119, 18.974], [10.154, 6.065, 19.794], [4.184, 10.244, 15.153], [1.775, 0.66, 15.101], [10.03, 9.719, 14.804], [1.559, 2.542, 18.139], [9.346, 8.06, 19.761], [9.558, 4.07, 19.088], [5.484, 7.346, 12.668], [1.497, 9.65, 18.142], [6.68, 2.397, 17.996]]}, "structure_after_r2SCAN": {"cell_angstrom": [10.5, 10.5, 29.0], "elements": "Si O Si O O Si Si O Si O O O O Si O Si O O O O Si O Si O O Si Si Si O O O O Si O O Si O O O Si O O O Si O Si O O O O O O O Si Si O O O O O O O Si Si Si O Si O O Si O O Hf Hf Hf Hf Hf O O O Hf Hf O Hf Hf O O O O O O Hf O O O O O O Hf Hf O Hf O O O O O O Hf O O O Hf O Hf O Hf Hf O O O O O Hf O Hf O O O O O Hf Hf O Hf Hf O O O O O O O O O O La La O Lu Lu O La O Lu La O O O O O Lu O O", "tags": "11110010100100000000010111100001010100101010001010110011000111111111001122212222211122112112121211111212111212122212112122121212122112212111212211111111111111111111", "positions_angstrom": [[7.94, 5.229, 8.506], [11.314, 4.469, 15.181], [1.041, 0.382, 13.906], [1.138, 10.332, 12.344], [0.617, 8.298, 5.575], [5.634, 7.336, 8.256], [4.238, 4.54, 14.573], [6.863, 6.361, 8.705], [10.358, 9.483, 11.789], [8.092, 10.269, 7.651], [0.619, 5.64, 5.711], [4.149, 10.194, 10.597], [3.835, 1.949, 5.085], [0.667, 4.243, 6.541], [4.625, 6.351, 7.43], [8.202, 0.136, 6.057], [4.425, 3.103, 7.326], [7.179, 9.641, 5.245], [0.771, 4.534, 8.139], [8.822, 2.155, 8.285], [4.677, 1.736, 8.165], [5.021, 5.905, 14.236], [8.435, 2.931, 6.919], [2.333, 8.665, 9.648], [8.778, 5.934, 11.962], [10.326, 6.386, 11.754], [3.205, 1.021, 10.598], [1.352, 7.004, 6.171], [7.817, 1.752, 5.934], [5.42, 7.312, 5.083], [9.778, 3.491, 6.219], [9.27, 6.053, 8.072], [3.579, 0.453, 5.728], [8.992, 10.248, 12.319], [2.006, 3.444, 6.108], [3.762, 8.62, 10.456], [9.753, 10.49, 5.576], [1.272, 7.04, 7.804], [6.282, 8.235, 14.415], [5.799, 8.831, 5.65], [3.371, 1.751, 12.005], [2.869, 7.014, 5.622], [1.855, 0.724, 9.74], [7.788, 0.97, 8.7], [6.238, 1.427, 8.489], [0.658, 9.84, 6.073], [8.167, 4.456, 9.902], [2.009, 0.063, 5.518], [0.326, 6.236, 10.214], [0.725, 9.852, 7.682], [7.824, 0.479, 10.208], [6.61, 0.805, 12.516], [3.978, 0.544, 7.306], [3.627, 3.347, 5.93], [1.582, 5.31, 14.004], [10.402, 9.528, 10.156], [5.976, 8.555, 7.243], [4.214, 4.76, 5.332], [7.401, 4.099, 7.442], [0.69, 5.382, 12.644], [10.409, 7.925, 12.22], [4.065, 2.065, 9.63], [7.811, 4.728, 11.469], [0.302, 6.011, 8.632], [7.471, 10.237, 11.614], [5.23, 3.255, 14.299], [1.22, 9.798, 9.241], [6.258, 5.206, 11.642], [4.566, 9.791, 5.167], [4.319, 6.324, 5.827], [6.868, 8.782, 11.566], [4.896, 7.887, 9.547], [8.046, 4.58, 22.056], [10.633, 2.827, 23.155], [5.383, 9.829, 23.148], [5.904, 6.948, 15.869], [10.635, 9.827, 23.152], [9.486, 1.08, 23.58], [6.637, 6.328, 21.572], [3.915, 6.329, 21.767], [2.799, 4.58, 22.059], [3.675, 4.64, 18.112], [4.898, 1.297, 16.565], [3.943, 0.816, 18.247], [10.632, 6.326, 23.154], [6.677, 4.583, 23.531], [2.66, 4.416, 19.887], [5.438, 1.179, 19.539], [1.426, 8.082, 23.521], [2.912, 4.343, 13.632], [6.638, 5.042, 16.362], [2.799, 8.08, 22.051], [7.097, 7.5, 17.416], [9.485, 4.58, 23.583], [2.372, 6.345, 17.926], [1.426, 4.575, 23.529], [7.896, 3.301, 12.207], [2.632, 0.995, 19.9], [3.744, 7.872, 18.326], [6.514, 2.962, 16.092], [5.011, 9.421, 18.648], [8.048, 8.075, 22.053], [5.338, 3.528, 18.231], [3.912, 2.832, 21.771], [7.976, 1.128, 19.902], [7.098, 1.183, 15.128], [4.97, 6.249, 18.706], [1.388, 2.822, 21.573], [6.72, 2.781, 19.443], [9.167, 6.326, 21.761], [7.619, 8.166, 19.915], [6.633, 2.838, 21.572], [8.049, 1.08, 22.053], [3.912, 9.83, 21.76], [1.193, 9.793, 19.391], [6.675, 1.081, 23.52], [9.313, 1.059, 17.994], [6.709, 9.989, 19.456], [9.486, 8.073, 23.58], [4.236, 7.92, 16.364], [9.162, 2.832, 21.766], [4.236, 8.084, 23.578], [10.439, 9.863, 17.638], [5.383, 2.831, 23.157], [2.557, 8.177, 19.954], [2.797, 1.08, 22.053], [10.597, 1.124, 19.537], [4.236, 1.078, 23.579], [10.786, 1.827, 14.008], [1.385, 9.831, 21.567], [6.677, 8.08, 23.524], [7.03, 6.349, 19.226], [1.328, 2.772, 19.412], [4.235, 4.583, 23.588], [5.384, 6.33, 23.157], [9.077, 8.204, 17.872], [6.635, 9.826, 21.564], [10.026, 7.218, 16.472], [7.901, 10.027, 17.844], [7.55, 4.538, 19.947], [1.392, 6.325, 21.574], [10.528, 2.252, 16.952], [1.426, 1.075, 23.527], [9.159, 9.827, 21.771], [3.684, 4.409, 16.091], [2.056, 6.741, 14.465], [1.436, 8.395, 15.813], [9.398, 4.726, 16.702], [3.878, 7.895, 11.875], [8.6, 1.928, 13.724], [1.682, 2.556, 15.678], [8.256, 3.426, 15.143], [5.385, 2.84, 11.897], [8.966, 6.251, 18.645], [11.29, 6.22, 19.466], [5.308, 10.452, 14.669], [2.443, 0.596, 14.739], [10.652, 9.758, 14.626], [2.666, 2.64, 17.832], [10.44, 8.196, 19.476], [10.667, 4.237, 18.864], [5.761, 7.216, 12.481], [2.594, 9.733, 17.837], [7.805, 2.563, 17.714]]}, "run_times": ["melt and quench of 2 cells with the learned potential PET-MAD, 64 runs (164 atoms): 2,017 to 5,329 s each on 4 vCPUs (AMD EPYC, Intel Xeon).", "r²SCAN relaxation, 128 runs (164 atoms): 129 to 757 s each on 16 vCPUs (AMD EPYC, Intel Xeon).", "HSE06 single point, 4 runs (164 atoms): 446 to 732 s each on 16 vCPUs (AMD EPYC, Intel Xeon)."]}